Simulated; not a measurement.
{"formula": "Ag2CdZn3Ga2S8", "space_group": "P1", "property": "point defect", "of": {"defect": "Li on Zn's site", "site": ["Zn", "1a", 0.4868, 0.833, 0.7584]}, "method": {"name": "r²SCAN supercell at one k-point, searched from several starting structures in PBEsol, corrected for its size, and set against HSE06's band edges", "program": "VASP 6.6.1, with our DFT code for the band edges and the permittivity, and pydefect 0.10.1 for the correction", "known_error": "Twenty-four acceptors' levels were 0.26 eV from measured ones on average, and mostly too deep; formation energies were 0.5 eV off for Schottky and Frenkel pairs, nearly all in halides, and a like calculation of neutral oxygen vacancies was 0.8 eV off."}, "notes": ["The remaining notes are on the crystal's structure and ground state.", "r²SCAN puts Cu's and Ag's filled d levels too high, so such a compound's gap is typically 0.6 to 1.1 eV too narrow, and can close."], "caution": "Some of these results are doubtful; see the notes after them.", "structure": {"cell": {"a": 6.421, "b": 6.683, "c": 7.917, "alpha": 90.15, "beta": 90.03, "gamma": 89.86}, "sites": [["Ag", "1a", 0, 0, 0], ["Ag", "1a", 0.4882, 0.3203, 0.515], ["Cd", "1a", 0.9903, 0.4999, 0.2605], ["Zn", "1a", 0.4889, 0.8412, 0.2557], ["Zn", "1a", 0.4868, 0.833, 0.7584], ["Zn", "1a", 0.9888, 0.4995, 0.7581], ["Ga", "1a", 0.4896, 0.3445, 1.0032], ["Ga", "1a", 0.985, 0.9879, 0.5137], ["S", "1a", 0.3424, 0.9647, 0.5087], ["S", "1a", 0.3532, 0.5067, 0.775], ["S", "1a", 0.3851, 0.5047, 0.2431], ["S", "1a", 0.3915, 0.0129, 0.0058], ["S", "1a", 0.8438, 0.3524, 0.9934], ["S", "1a", 0.8523, 0.8547, 0.2726], ["S", "1a", 0.8528, 0.823, 0.7412], ["S", "1a", 0.8839, 0.3138, 0.5241]], "relaxed_in": "r²SCAN", "starting_structure": "a calculated one from the Materials Project"}, "values": {"host_band_gap_eV": 2.66, "stable_charges": [0, -1], "transition_levels": [{"charges": "0/-1", "above_valence_band_eV": 0.13, "below_conduction_band_eV": 2.53, "kind": "shallow acceptor"}], "formation_energy_with_fermi_level_at_valence_band_top_eV": {"+1": 1.26, "0": 1.15, "-1": 1.28}, "formation_energy_with_fermi_level_in_mid_gap_eV": -0.05, "growth_for_these_energies": {"favours_the_defect": "most", "chemical_potentials_from_elements_at_0_K_eV": {"Li": -2.42, "Zn": -1.93}, "in_equilibrium_with": ["the phases into which the crystal would decompose, in its place", "solid CdS from the Materials Project", "solid ZnS from the Materials Project", "solid AgS₂ (structure by analogy)", "solid Ag₂S from the Materials Project", "solid LiAgGa₂S₄ from OQMD"]}}, "ground_state": {"method": "r²SCAN", "program": "our DFT code", "energy_above_hull_meV_per_atom": 8, "magnetic_order": "none"}, "notes_on_the_results": {"notes": ["Charges from +3 to −1 were calculated, in a supercell of 64 atoms whose images lie 12.2 Å apart. There, at one mean-value k-point, away from Γ, VASP relaxed 15 defect structures with PBEsol, and then, with r²SCAN, the best at each charge that the defect held. A relaxation stops, often at its first step in the second functional, once it is predicted to gain under 4 meV more in the first or 8 meV in the second, and that gain is counted. One that runs out of steps may have up to 50 meV left. The size correction (after Kumagai and Oba) uses a static permittivity of 8.6 to 9.0 by axis. Of three sites it is on the one that is lowest at a charge of −1, by 0.02 and 0.16 eV in PBEsol. Its other charges were started only there, and on another site its levels may differ.", "Aligned by the mean electrostatic potential, HSE06's valence-band top lies 0.47 eV below r²SCAN's, and its conduction-band bottom 0.21 eV above r²SCAN's, whose gap is 1.99 eV with the supercell's settings. Unless it is said below, a deep level stays put while those edges move, so its depth changes by that edge's shift.", "The level (0/−1) is shallow: no deeper state of its hole was found by a search that began in PBEsol, and a hydrogen-like model with a calculated band mass of 0.75 free-electron masses binds it by roughly 0.13 eV. No positive state was found to be stable in the gap (though +1 misses by only 0.11 eV).", "At a charge of −1, it has 4 S at 2.42 Å, where Zn had 4 S at 2.35 to 2.38 Å.", "At a charge of +1 it or the atoms near it can rearrange, but the best such structure that was found misses being stable by 0.11 eV where it comes nearest: it has 4 S at 2.30 to 2.46 Å, where Zn had 4 S at 2.35 to 2.38 Å, and lies 0.5 Å off the site, and one S atom has moved 1.1 Å off its site.", "These energies put the crystal 8 meV per atom above its competing phases of other formulas, which is within the functional's error, so it is taken as level with them, which narrows the chemical potentials' range or fixes them.", "With the Fermi level less than 1.38 eV below the conduction-band bottom its energy is below zero, so it would form until it had pushed the Fermi level back.", "Only the nearest neighbours are listed, so longer bonds may be left out. HSE06 often makes so wide a gap too narrow, by a few tenths of an eV or, in the widest, by over 2 eV, so levels may lie further from one edge or both than is given, and one just inside the true gap may be missed. The edges' error also passes into the formation energies of charged states, and of those with a shallow or localised carrier."]}, "run_times": {"this_property": ["Our DFT code, r²SCAN single point (16 atoms, 36 k-points): 23 s on 4 vCPUs (AMD EPYC).", "Our DFT code, HSE06 single point with band energies (16 atoms, 36 k-points, bands at 1 k-point): 5.1 min on 16 vCPUs (AMD EPYC).", "Our DFT code, r²SCAN single point with band energies (16 atoms, 60 k-points, bands at 4 k-points): 17 s on 16 vCPUs (AMD EPYC).", "Our DFT code, r²SCAN DFPT Γ-point phonons, permittivity and Born charges with their ground state (16 atoms, 48 k-points, further k-points of its own for the field's response): 3.4 min on 16 vCPUs (AMD EPYC).", "pydefect, finite-size charge corrections, 14 runs: 2 to 4 s each on 4 vCPUs, summing to 36 s.", "Its runs, timed or not, include those on the perfect crystal, and any on an element, but not those behind its hull of competing phases."]}}